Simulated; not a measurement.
{"formula": "Ta2O5", "space_group": "C2/c", "property": "pair of antisites", "of": {"defect": "O and Ta on each other's sites", "ends_as": "another defect, in which an exchanged atom lies far from the site that it was given", "charge": 0}, "method": {"name": "r²SCAN supercell, relaxed in a fixed cell", "program": "dft", "known_error": "It wasn't checked against measurement; in seven tests a larger cell changed it by up to 0.34 eV, and may change it by more where the two atoms aren't neighbours or leave their sites."}, "notes": ["Two nearby atoms of unlike elements, from among O and Ta, were exchanged in a supercell of 84 atoms that repeats every 10.4 Å, and all atoms were relaxed in the fixed cell.", "Only the neutral defect was calculated, though in a crystal with a gap a charged one may cost less.", "An element's sites are numbered in the order in which the structure lists them.", "The values leave out spin–orbit coupling.", "The remaining notes are on the crystal's structure and ground state.", "In a wide-gap oxide of Ti, V, Nb, Ta, Mo or W, the gap in r²SCAN is typically 0 to 15% below the measured edge of absorption, by our tests."], "caution": "Some of these results are doubtful; see the notes after them.", "values": {"energy_to_exchange_two_nearby_atoms_eV": 13.79}, "structure": {"cell": {"a": 12.82, "b": 4.867, "c": 5.534, "beta": 103.83}, "sites": [["Ta", "8f", 0.1402, 0.2463, 0.2654], ["O", "4e", 0, 0.1031, 0.25], ["O", "8f", 0.1102, 0.4453, 0.9751], ["O", "8f", 0.2049, 0.0706, 0.6275]], "relaxed_in": "r²SCAN", "starting_structure": "a calculated one from the Open Quantum Materials Database"}, "ground_state": {"method": "r²SCAN", "program": "dft", "energy_above_hull_meV_per_atom": 0, "magnetic_order": "none"}, "notes_on_the_results": {"notes": ["The cheapest pair that stays exchanged is O2–Ta (3.50 Å), whose exchange takes 13.79 eV.", "The exchanged Ta ends 1.6 Å and the exchanged O ends 1.3 Å from the site that it was given, so the energy is that of what the swap turns into, and not of a plain pair of antisites. The distances that shorten by 0.4 Å or more, to under 3.6 Å, are 1 O–Ta from 3.14 to 1.94 Å, 1 O–Ta from 2.95 to 1.98 Å, 1 O–Ta from 3.56 to 1.99 Å, 1 O–Ta from 3.29 to 2.00 Å, 1 Ta–Ta from 3.51 to 2.98 Å, 2 O–Ta from 2.83 to 2.12 Å and 23 more, which may include new bonds. Besides, 2 Ta and 3 O move by 0.8 to 1.6 Å.", "The crystal's gap in r²SCAN is 3.67 eV, and the swap leaves 2.0 electrons in it, about 0.6 eV above the valence band, and 2.0 electrons in it, about 1.1 eV above the valence band, and 2.0 electrons in it, about 2.2 eV above the valence band. Further filled levels lie up to about 0.2 eV above the valence band.", "A learned potential (PET-OMat) gave DFT its first guess, and looked for other minima only for other pairs. O2–Ta (1.84 Å), O3–Ta (1.99 Å), O2–Ta (1.99 Å), O3–Ta (2.13 Å), O3–Ta (2.15 Å), O1–Ta (1.91 Å), O2–Ta (3.86 Å), O3–Ta (3.64 Å), O3–Ta (3.91 Å) and O2–Ta (3.94 Å) don't count, since on relaxing one of the two atoms goes back to its own site, or to another site of its element, or a like atom takes the site that it left. O2–Ta (3.61 Å), O3–Ta (3.55 Å) and O3–Ta (3.81 Å) don't count, since in that potential one of the two atoms goes back to its own site. A further pair was relaxed only with that potential, which can't rule out O1–Ta (3.44 Å). The relaxation kept any symmetry that the pair has, which may be all that stops its atoms from going back."]}, "run_times": {"this_property": ["The learned potential PET-OMat, relaxations of a supercell with an antisite pair, 2 runs (84 atoms): 2.6 min (6 defect positions) and 2.9 min (9 defect positions) on 16 vCPUs.", "r²SCAN relaxation in a fixed cell, 12 runs (84 atoms, 9 k-points): from 2.4 min (7 steps) to 26 min (27 steps) on 16 vCPUs, summing to 2.7 h.", "r²SCAN single point, 23 runs (84 atoms): from 33 s (16 k-points) to 6.0 min (9 k-points, spin-polarised) on 16 vCPUs, summing to 59 min.", "r²SCAN single point, 2 runs (14 atoms): 5 s (96 k-points) and 15 s (54 k-points) on 4 vCPUs (Intel Xeon).", "Together these used 60 vCPU-hours.", "Its runs, timed or not, include those on the perfect crystal."]}}